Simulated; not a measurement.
{"formula": "Bi2FeO6", "space_group": "P4_2/mnm", "property": "a calculation that gave no result", "of": {"calculation": "a search for hops in a learned potential", "settings": {"ion": "O", "by": "vacancy"}}, "method": {"name": "a search for hops in a learned potential, for the crystal as relaxed in r²SCAN+U (U = 2.5 eV on Fe)", "program": "UPET 0.3.1, and the DFT code"}, "notes": ["The remaining notes are on the crystal's structure and ground state.", "r²SCAN+U can choose the wrong magnetic order, or give one to a crystal that really has none."], "caution": "The crystal's structure or ground state is in some doubt; see the notes after the results.", "structure": {"cell": {"a": 4.876, "c": 9.916}, "sites": [["Bi", "4e", 0, 0, 0.3335], ["Fe", "2a", 0, 0, 0], ["O", "4f", 0.2962, 0.2962, 0], ["O", "8j", 0.3122, 0.3122, 0.3415]], "relaxed_in": "r²SCAN+U (U = 2.5 eV on Fe)", "starting_structure": "a guess, made by putting other elements into another crystal's structure, and relaxing or resizing it with learned potentials"}, "ground_state": {"method": "r²SCAN+U", "program": "dft", "energy_above_hull_meV_per_atom": 65, "magnetic_order": "ferromagnetic"}, "notes_on_the_results": {"notes": ["No barrier is given for O by vacancies, since the search in the learned potential failed to reach the saddle of a hop that may decide the barrier. So DFT had no sound path to calculate. The search ran in the learned potential PET-OMat, in a supercell of 72 atoms that repeats every 9.8 Å, with the crystal's lattice held. The vacancy and its saddles were then relaxed again in a cell of 288 atoms (17.0 Å), whose energies are given. The vacancy is lowest at O2. It is 0.09 eV higher at O1. Energies are counted from the vacancy's lowest form. The vacancy's lowest hops are one from O2 to O1, of 2.88 Å, with its saddle at 0.30 eV; one from O2 to O2, of 3.14 Å along c, at 0.86 eV (1.23 in the smaller cell); one from O2 to O2, of 2.59 Å along ⟨110⟩, at 0.93 eV; one from O2 to O1, of 3.01 Å, at 1.18 eV; one from O2 to O2, of 3.10 Å, at 1.30 eV. Of 13 candidate hops, 7 were followed to a saddle. As the potential relaxes them, without DFT, the hops that it followed to a saddle cross the crystal in the ab plane at 1.18 eV, which is at best an upper limit. That figure doesn't count as a value. Halfway along, and roughly relaxed by the potential in the smaller cell, one hop whose saddle wasn't reached lies at 1.36 eV. The search broke down there, so that is no result. Every barrier, place, length and energy here, but the perfect crystal's, comes from structures that the learned potential relaxed and DFT didn't. Fixed settings of the search for hops, unless a run says otherwise: BFGS relaxes the defect's forms to 0.015 eV/Å or for 150 steps, whichever comes first. Each hop is first relaxed halfway along, in up to 5 of the roomiest ways past the atoms in between. Only hops that may bear on a barrier, and a few more, get a band, by one of those ways. Another way gets one only if its middle lies below that band's top, so a lower way can be missed. A band starts with 5 to 9 images between its ends, and has springs of 1 eV/Å² and the improved tangent. FIRE moves it to 0.3 eV/Å or for 25 steps, and then, with its top image climbing and looser limits for the others, to 0.04 eV/Å or for 80 steps. A band that passes a resting place is split there. A top image that hasn't settled is then moved on its own, by BFGS. A hop is given up if its ends relax to other places, if over 0.12 eV/Å is left on its top image, or if an atom jumps over 2.2 Å between images. In a larger cell BFGS relaxes each form and saddle to 0.01 eV/Å or for 110 steps, with a saddle kept from moving along its unstable mode, or along its band if none is found. It counts as lost there if its fastest atom's distance to one of its 4 nearest neighbours changes by over 0.3 Å. Any band still running 120 minutes into the search is stopped, and so is any relaxation at 180 minutes. Fixed settings of the denser bands in PET-OMat: up to 12 hops that still have no saddle, and may decide the easiest path or the barrier that was asked for, get such bands from two starts, and keep the lower. Those have 7 to 35 images between their ends, whatever number the run has set, and springs of 5 eV/Å². FIRE moves them whole for up to 250 steps, and only then do their top images climb, by BFGS. They are given up 220 minutes into the search, and in this potential the search's other two limits on time are 180 minutes longer than usual. Within one search, any second potential only recalculates the energies, with no atom moved, and its figures aren't given here.", "The remaining notes are on the crystal's structure and ground state.", "The crystal comes out as a metal with its U, which suits insulators: a U favours moments, and an order of charges or orbitals that would open a gap can be missed."]}, "run_times": {"this_calculation": ["The learned potential PET-OMat, relaxations and nudged elastic bands for a vacancy's hops, then single points of the smaller cell in MACE-MPA-0 (71 atoms, at least 7 paths, minima and saddles relaxed again with 287 atoms): 7.4 min on 16 vCPUs (AMD EPYC)."]}}